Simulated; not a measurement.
{"formula": "Al2Te5", "space_group": "C2/m", "property": "Bader charges", "method": {"name": "r²SCAN+rVV10, with Bader's analysis of the density", "program": "our DFT code", "known_error": "In our tests on over 100 crystals, our DFT code's and VASP's mean charges of an element differed by 0.01 e in the median, and by about 0.3 e at most, in perchlorates, where our DFT code's match a calculation with all the electrons."}, "notes": ["Sites are numbered by element in the order of the structure's list, and are given only where an element's atoms differ by 0.05 e or more.", "A Bader charge is not an oxidation state: in a salt it's usually smaller, and in an alloy it also counts how the atoms share the space.", "Our own script averages the atoms' charges, and gives any maximum of the density on a bond between two like atoms of a non-metal or metalloid to those atoms.", "The values leave out spin–orbit coupling.", "The remaining notes are on the crystal's structure and ground state.", "Without spin–orbit coupling, a narrow gap in r²SCAN+rVV10 of a compound of Sb, Te, Hg or Tl can be too wide as well as too narrow."], "structure": {"cell": {"a": 13.706, "b": 4.168, "c": 9.944, "beta": 126.8}, "sites": [["Al", "4i", 0.3726, 0, 0.5972], ["Te", "2a", 0, 0, 0], ["Te", "4i", 0.182, 0, 0.607], ["Te", "4i", 0.4116, 0, 0.1242]], "relaxed_in": "r²SCAN+rVV10", "starting_structure": "a calculated one from the Materials Project"}, "values": {"mean_charges_e": {"Al": 1.96, "Te": -0.79}, "charges_of_unlike_sites_e": {"Te1": 0.11, "Te2": -1.33, "Te3": -0.69}, "mean_basin_volumes_Å3": {"Al": 8.5, "Te": 42.1}}, "ground_state": {"method": "r²SCAN+rVV10", "program": "our DFT code", "energy_above_hull_meV_per_atom": 0, "magnetic_order": "none"}, "run_times": {"this_property": ["Our DFT code, r²SCAN+rVV10 single point with Bader charges (7 atoms, 180 k-points): 15 s on 4 vCPUs (AMD EPYC)."]}}